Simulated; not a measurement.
{"formula": "SrRh12B6", "space_group": "R-3m", "property": "Bader charges", "method": {"name": "r²SCAN, with Bader's analysis of the density", "program": "our DFT code", "known_error": "In our tests on over 100 crystals, our DFT code's and VASP's mean charges of an element differed by 0.01 e in the median, and by about 0.3 e at most, in perchlorates, where our DFT code's match a calculation with all the electrons."}, "notes": ["Sites are numbered by element in the order of the structure's list, and are given only where an element's atoms differ by 0.05 e or more.", "A Bader charge is not an oxidation state: in a salt it's usually smaller, and in an alloy it also counts how the atoms share the space.", "Our own script averages the atoms' charges, and gives any maximum of the density on a bond between two like atoms of a non-metal or metalloid to those atoms.", "Electrons between the atoms, as in an electride, count as an atom's unless the density has a maximum there."], "structure": {"cell": {"a": 10.17, "c": 8.052}, "sites": [["Sr", "3a", 0, 0, 0], ["Rh", "18g", 0.3661, 0, 0.5], ["Rh", "18h", 0.0891, 0.9109, 0.3651], ["B", "18h", 0.1451, 0.8549, 0.6225]], "relaxed_in": "r²SCAN", "starting_structure": "a calculated one from the Open Quantum Materials Database"}, "values": {"mean_charges_e": {"Sr": 1.46, "Rh": -0.14, "B": 0.03}, "charges_of_unlike_sites_e": {"Rh1": -0.18, "Rh2": -0.09}, "mean_basin_volumes_Å3": {"Sr": 17.6, "Rh": 14.8, "B": 7.5}}, "ground_state": {"method": "r²SCAN", "program": "our DFT code", "energy_above_hull_meV_per_atom": 15, "magnetic_order": "none"}, "run_times": {"this_property": ["Our DFT code, r²SCAN single point with Bader charges (19 atoms, 448 k-points): 21 s on 16 vCPUs (AMD EPYC)."]}}